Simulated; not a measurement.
{"formula": "SrInSi", "space_group": "C2/m", "property": "Bader charges", "method": {"name": "r²SCAN, with Bader's analysis of the density", "program": "our DFT code", "known_error": "In our tests on over 100 crystals, our DFT code's and VASP's mean charges of an element differed by 0.01 e in the median, and by about 0.3 e at most, in perchlorates, where our DFT code's match a calculation with all the electrons."}, "notes": ["A Bader charge is not an oxidation state: in a salt it's usually smaller, and in an alloy it also counts how the atoms share the space.", "Our own script averages the atoms' charges, and gives any maximum of the density on a bond between two like atoms of a non-metal or metalloid to those atoms.", "Electrons between the atoms, as in an electride, count as an atom's unless the density has a maximum there."], "structure": {"cell": {"a": 16.409, "b": 4.951, "c": 4.011, "beta": 104.03}, "sites": [["Sr", "4i", 0.1077, 0, 0.3536], ["In", "4i", 0.2932, 0, 0.0855], ["Si", "4i", 0.4588, 0, 0.2098]], "relaxed_in": "r²SCAN", "starting_structure": "a calculated one from the Alexandria database"}, "values": {"mean_charges_e": {"Sr": 1.32, "In": -0.45, "Si": -0.87}, "mean_basin_volumes_Å3": {"Sr": 20.4, "In": 31.5, "Si": 27.2}}, "ground_state": {"method": "r²SCAN", "program": "our DFT code", "energy_above_hull_meV_per_atom": 54, "magnetic_order": "none"}, "run_times": {"this_property": ["Our DFT code, r²SCAN single point with Bader charges (6 atoms, 576 k-points): 26 s on 4 vCPUs (Intel Xeon)."]}}